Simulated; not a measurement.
{"formula": "Ti5As3", "space_group": "Pnma", "property": "electron–phonon coupling and superconductivity", "method": {"name": "Harmonic phonons and their coupling to the electrons by linear response in PBEsol, without spin–orbit coupling, and then the isotropic Eliashberg equations, with an assumed μ* of 0.13, the conventional value (arXiv:cond-mat/9604124), which we take at the phonons' root mean square energy", "program": "dft", "known_error": "In our tests on 33 superconductors, which were without spin–orbit coupling, it missed the measured transition temperatures by a factor of about two on average, and 19 values of λ that are inferred from experiment by a factor of 1.4."}, "notes": ["The mesh of phonons stands for a supercell 12 Å wide. The electrons' smearing of 0.4 eV, with which the phonons were calculated, can hide a weak charge-density wave. For the sums over the Fermi surface, the phonons and their coupling were interpolated onto a much denser mesh.", "Spin fluctuations are left out, and if they are strong here they would lower the transition, or remove it.", "Our own script gets the gap at 0 K, which is Δ and not 2Δ, from the isotropic transition by Mitrović's fit, the coherence length from that gap, and the penetration depth from λ and the plasma energy, as means over directions for a crystal without defects.", "It's in PBEsol since the DFT code's linear response in r²SCAN, as we've set it up, could have outlasted the time that we give a run."], "caution": "The crystal's structure or ground state is in some doubt; see the notes after the results.", "values": {"electron_phonon_coupling_lambda": 0.61, "lambda_by_the_element_that_moves": {"Ti": 0.35, "As": 0.26}, "three_lowest_branches_share_of_lambda_percent": 9, "most_strongly_coupled_share_of_the_zone_that_gives_half_of_lambda_percent": 47, "superconducting_temperature_K": 3.2, "superconducting_temperature_at_other_mu_star_K": {"0.10": 4.6, "0.16": 2.0}, "superconducting_temperature_anisotropic_K": 3.2, "superconducting_temperature_by_mcmillans_formula_K": 3.5, "superconducting_temperature_by_allen_and_dynes_formula_K": 3.6, "superconducting_gap_meV": 0.49, "gap_spread_percent": 28, "london_penetration_depth_nm": 160, "coherence_length_nm": 39, "sommerfeld_coefficient_with_phonon_enhancement_mJ_per_K2_per_mol_of_formula_units": 22, "states_of_both_spins_at_fermi_level_per_eV_per_atom": 0.72, "plasma_energy_eV": 1.6, "root_mean_square_fermi_speed_1e6_m_per_s": 0.15, "coupling_weighted_logarithmic_mean_phonon_energy_meV": 18, "coupling_weighted_root_mean_square_phonon_energy_meV": 21, "lambda_times_mean_square_phonon_energy_meV2": 280, "phonon_energy_below_which_half_of_lambda_lies_meV": 18, "highest_phonon_energy_meV": 42}, "structure": {"cell": {"a": 9.805, "b": 7.736, "c": 6.737}, "sites": [["Ti", "4c", 0.0018, 0.25, 0.0297], ["Ti", "4c", 0.2311, 0.25, 0.3303], ["Ti", "4c", 0.2904, 0.25, 0.8417], ["Ti", "8d", 0.061, 0.052, 0.699], ["As", "4c", 0.4812, 0.25, 0.0837], ["As", "8d", 0.175, 0.5095, 0.0719]], "relaxed_in": "r²SCAN", "starting_structure": "a calculated one from the Materials Project"}, "ground_state": {"method": "r²SCAN", "program": "dft", "energy_above_hull_meV_per_atom": 24, "magnetic_order": "none"}, "notes_on_the_results": {"notes": ["The values aren't for the structure given, but for the one to which it relaxes again in PBEsol, where its volume is 2.6% smaller.", "The anisotropic transition temperature is from equations that let the gap vary over the Fermi surface, and follow the density of states away from the Fermi level. At a quarter of that temperature, the middle 90% of the states at the Fermi level have gaps of 0.40 to 0.54 meV, a spread of 28% of their mean.", "With an eighth of the points on the mesh for the Fermi surface, λ comes out within 1%, and the transition within 0.1 K. The density of states on the mesh for the Fermi surface is 7% below the converged one, so λ is probably about as much too low. The figure that is given for the states at the Fermi level is the converged one, and not the mesh's. The phonons' own mesh wasn't refined. At q = (0, 0.5, 0), q = (0, 0.5, 0.5), q = (0.5, 0, 0), q = (0.5, 0, 0.5), q = (0.5, 0.5, 0) and q = (0.5, 0.5, 0.5) in the reciprocal axes of the cell that is given, where a distortion would double the primitive cell, the phonons are merely interpolated, so an instability there could be missed.", "The remaining notes are on the crystal's structure and ground state.", "Learned potentials relaxed some other structures of this formula and put them higher, and DFT didn't calculate them, so one may still be lower."]}, "run_times": {"this_property": ["PBEsol single point (32 atoms, 24 k-points): 34 s on 4 vCPUs (Intel Xeon).", "PBEsol single point (32 atoms, 180 k-points): 40 s on 16 vCPUs (Intel Xeon).", "PBEsol relaxation (32 atoms, 72 k-points, 6 steps): 84 s on 16 vCPUs (Intel Xeon).", "PBEsol DFPT electron–phonon coupling with its ground state, Boltzmann resistivity and Eliashberg equations (32 atoms, 108 k-points, 4-point q-mesh, 2,048-point fine k- and q-mesh): 5.9 h on 60 vCPUs (Intel Xeon).", "Together these used 352 vCPU-hours."]}}